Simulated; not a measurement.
{"series": "Core levels of the products of the adsorption of the compounds MCl4 on bare Si₀.₅Ge₀.₅(100), with buckled dimers (p(2×2))", "what_changes": "the central atom M", "about": "These values are gathered from the members' own records, and the series may have further members that aren't given here. A pair of members is compared in the methods that have both. The methods disagree on it if two put it in opposite orders, each by more than any stated margin, and it's otherwise too close to tell if one is within that margin. Signs are counted likewise. A percentage is null where the mean size is within the margin. Agreement between methods doesn't show that they're right.", "quantities": [{"quantity": "shift of the named atom's line from the free molecule's, in eV", "methods_and_checks": ["Plane-wave PAW DFT in VASP 6.6.1, as the difference of total energies with and without a core hole, corrected on a surface for the hole's periodic images. Each functional takes the same structure, which r²SCAN+rVV10 in our DFT code relaxed, mostly from a learned potential's proposal. Each element's binding energies are tied to one measured line, so the functionals' agreement on their size shows little, and it's their changes between members that test them. The runs have a frozen core, and on our test molecules r²SCAN's 2p shifts of Al, Si, P and S were on average 6 to 7% larger than all-electron PySCF's, by up to 0.6 eV, and some metals' were off by as large a share or more. A small shift whose initial- and final-state parts nearly cancel can be off by a larger one. A member with unlike atoms of an element gives the sort that its note names. Unless the quantity names an element, that atom can be of another element from one member to the next, as the one that binds comes first. Outside metals each face has its own zero, its vacuum level, so a change of binding energy between faces includes that of their potentials, and spectra wouldn't show it as it stands. Members can differ in their site and coverage, and their own records have the known errors."], "members": [{"member": "SiCl4", "note": "2p3/2 of Si in Cl3Si, bonded to 3 Cl, and to Ge of the surface; counted from free SiCl4's Si bonded to 4 Cl; its sort is unchecked against measurements", "r²SCAN": -2.91, "HSE06": -2.93, "PBEsol": -2.91}, {"member": "TiCl4", "note": "2p3/2 of Ti in Cl3Ti, bonded to 3 Cl, and to 2 Ge and 2 Si of the surface; counted from free TiCl4's Ti bonded to 4 Cl; its own record has a doubt; its sort is unchecked against measurements. Its energy was slow to settle, probably as electrons drifted into a level that the hole pulls down, so every functional's value may include some or all of that transfer.", "r²SCAN": -4.31, "HSE06": -4.44, "PBEsol": -4.27}], "agreement": {"margin": 0.1, "all methods": {"on_each_member's_sign": {"agree": 2, "disagree": 0}, "on_each_pair's_order": {"agree": 1, "disagree": 0}}, "HSE06 against r²SCAN": {"on_each_member's_sign": {"agree": 2, "disagree": 0}, "on_each_pair's_order": {"agree": 1, "disagree": 0}, "mean_difference": -0.075, "mean_absolute_difference_as_percent_of_the_mean_size": 2.1, "mean_absolute_difference_in_changes_between_members_as_percent_of_their_mean_size": 7.9}, "PBEsol against r²SCAN": {"on_each_member's_sign": {"agree": 2, "disagree": 0}, "on_each_pair's_order": {"agree": 1, "disagree": 0}, "mean_difference": 0.02, "mean_absolute_difference_as_percent_of_the_mean_size": 0.6, "mean_absolute_difference_in_changes_between_members_as_percent_of_their_mean_size": 2.9}}}, {"quantity": "Cl 2p3/2 binding energy from the clean face's vacuum level, in eV", "methods_and_checks": ["Plane-wave PAW DFT in VASP 6.6.1, as the difference of total energies with and without a core hole, corrected on a surface for the hole's periodic images. Each functional takes the same structure, which r²SCAN+rVV10 in our DFT code relaxed, mostly from a learned potential's proposal. Each element's binding energies are tied to one measured line, so the functionals' agreement on their size shows little, and it's their changes between members that test them. The runs have a frozen core, and on our test molecules r²SCAN's 2p shifts of Al, Si, P and S were on average 6 to 7% larger than all-electron PySCF's, by up to 0.6 eV, and some metals' were off by as large a share or more. A small shift whose initial- and final-state parts nearly cancel can be off by a larger one. A member with unlike atoms of an element gives the sort that its note names. Unless the quantity names an element, that atom can be of another element from one member to the next, as the one that binds comes first. Outside metals each face has its own zero, its vacuum level, so a change of binding energy between faces includes that of their potentials, and spectra wouldn't show it as it stands. Members can differ in their site and coverage, and their own records have the known errors."], "members": [{"member": "SiCl4", "note": "2p3/2 of Cl, bonded to Si of the surface; its sort is unchecked against measurements", "r²SCAN": 203.88, "HSE06": 203.81, "PBEsol": 203.81}, {"member": "TiCl4", "note": "2p3/2 of Cl in Cl3Ti, bonded to Ti, and to Si of the surface; its sort is unchecked against measurements", "r²SCAN": 204.6, "HSE06": 204.6, "PBEsol": 204.47}], "agreement": {"margin": 0.1, "all methods": {"on_each_member's_sign": {"agree": 2, "disagree": 0}, "on_each_pair's_order": {"agree": 1, "disagree": 0}}, "HSE06 against r²SCAN": {"on_each_member's_sign": {"agree": 2, "disagree": 0}, "on_each_pair's_order": {"agree": 1, "disagree": 0}, "mean_difference": -0.035, "mean_absolute_difference_as_percent_of_the_mean_size": 0.0, "mean_absolute_difference_in_changes_between_members_as_percent_of_their_mean_size": 9.7}, "PBEsol against r²SCAN": {"on_each_member's_sign": {"agree": 2, "disagree": 0}, "on_each_pair's_order": {"agree": 1, "disagree": 0}, "mean_difference": -0.1, "mean_absolute_difference_as_percent_of_the_mean_size": 0.0, "mean_absolute_difference_in_changes_between_members_as_percent_of_their_mean_size": 8.3}}}, {"quantity": "shift from the substrate's own line, of a surface atom that the species has changed, in eV", "methods_and_checks": ["Plane-wave PAW DFT in VASP 6.6.1, as the difference of total energies with and without a core hole, corrected on a surface for the hole's periodic images. Each functional takes the same structure, which r²SCAN+rVV10 in our DFT code relaxed, mostly from a learned potential's proposal. Each element's binding energies are tied to one measured line, so the functionals' agreement on their size shows little, and it's their changes between members that test them. The runs have a frozen core, and on our test molecules r²SCAN's 2p shifts of Al, Si, P and S were on average 6 to 7% larger than all-electron PySCF's, by up to 0.6 eV, and some metals' were off by as large a share or more. A small shift whose initial- and final-state parts nearly cancel can be off by a larger one. A member with unlike atoms of an element gives the sort that its note names. Unless the quantity names an element, that atom can be of another element from one member to the next, as the one that binds comes first. Outside metals each face has its own zero, its vacuum level, so a change of binding energy between faces includes that of their potentials, and spectra wouldn't show it as it stands. Members can differ in their site and coverage, and their own records have the known errors."], "members": [{"member": "SiCl4", "note": "3d5/2 of surface Ge bonded to 3 Si, and to Si of the species; its sort is unchecked against measurements", "r²SCAN": 0.2, "HSE06": 0.24, "PBEsol": 0.19}, {"member": "TiCl4", "note": "2p3/2 of surface Si bonded to Si and 2 Ge, and to Cl of the species; its sort is unchecked against measurements", "r²SCAN": 0.54, "HSE06": 0.56, "PBEsol": 0.49}], "agreement": {"margin": 0.1, "all methods": {"on_each_member's_sign": {"agree": 2, "disagree": 0}, "on_each_pair's_order": {"agree": 1, "disagree": 0}}, "HSE06 against r²SCAN": {"on_each_member's_sign": {"agree": 2, "disagree": 0}, "on_each_pair's_order": {"agree": 1, "disagree": 0}, "mean_difference": 0.03, "mean_absolute_difference_as_percent_of_the_mean_size": 8.1, "mean_absolute_difference_in_changes_between_members_as_percent_of_their_mean_size": 5.9}, "PBEsol against r²SCAN": {"on_each_member's_sign": {"agree": 2, "disagree": 0}, "on_each_pair's_order": {"agree": 1, "disagree": 0}, "mean_difference": -0.03, "mean_absolute_difference_as_percent_of_the_mean_size": 8.1, "mean_absolute_difference_in_changes_between_members_as_percent_of_their_mean_size": 11.8}}}]}